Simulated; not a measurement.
{"formula": "LiPrGe", "space_group": "P-62m", "property": "optical response and colour of a metal", "method": {"name": "r²SCAN", "program": "our DFT code", "known_error": "In our tests on 21 metals, its reflectance near 633 nm missed the measured one by 4 percentage points in the median, but by 19 to 28 in copper, TiN and AuAl₂, and in an earlier test by 38 in VN."}, "notes": ["The spectrum is that of independent particles, without local fields or spin–orbit coupling. The free electrons' damping isn't calculated, but taken as 0.1 eV. The transitions between bands are smeared by 0.1 eV, and their lifetimes, which would smooth peaks and dips, are left out.", "A reflectance is a flat surface's at normal incidence, and the colour is that of its mirror reflection in daylight. They and ε are means over polarisations. The film is free-standing and has that mean ε, and the sunlight is AM1.5G. The sphere is far smaller than the wavelength, and a value for a range is a mean over photon energy.", "The 4f electrons of Pr are held in the core, so every transition from or to them is missing.", "The remaining notes are on the crystal's structure and ground state.", "Pr is calculated as trivalent, with its 4f electrons held in the core, so their moment and levels are left out. Its PAW file is pslibrary's, regenerated with an added f projector that was set by agreement with VASP."], "caution": "Some of these results are doubtful; see the notes after them.", "values": {"unscreened_plasma_energy_of_free_electrons_eV": null, "polarisation_of_plasmon_and_onset": "none, as they are those of the mean ε", "lowest_plasmon_eV": null, "interband_onset_eV": null, "reflectance_percent": {"450 nm": 48, "550 nm": 53, "633 nm": 52, "650 nm": 51}, "permittivity_at_633_nm": {"ε1": 12, "ε2": 24}, "interband_ε2": {"0.5 eV": 15, "0.75 eV": 14, "1 eV": 13, "1.25 eV": 13, "1.5 eV": 17, "2 eV": 24, "3 eV": 12, "5 eV": 8.3}, "colour_CIELAB": {"L*": 78, "a*": -2, "b*": 3, "C*": 4}, "sunlight_absorbed_by_an_opaque_piece_percent": 52, "daylight_through_a_10_nm_film_percent": 20, "width_of_hyperbolic_range_eV": 0.0, "absorption_of_a_small_sphere_in_water_um2_per_um3": {"400 to 700 nm": 14, "700 to 1350 nm": 3.2}, "mean_interband_ε2_from_800_to_2500_nm": 14}, "structure": {"cell": {"a": 7.377, "c": 4.382}, "sites": [["Li", "3f", 0.2325, 0, 0], ["Pr", "3g", 0.5831, 0, 0.5], ["Ge", "1b", 0, 0, 0.5], ["Ge", "2c", "1/3", "2/3", 0]], "relaxed_in": "r²SCAN", "starting_structure": "a calculated one from the Materials Project"}, "ground_state": {"method": "r²SCAN", "program": "our DFT code", "energy_above_hull_meV_per_atom": 0, "magnetic_order_without_4f_moments": "none"}, "notes_on_the_results": {"notes": ["In this method it is a semimetal, whose few free carriers depend on how the Fermi level is smeared. Their plasma energy comes out about 0.6 eV (0.4 across c and 0.9 along c), which is too rough to count as a value, and the plasmon gets none either.", "Up to 8 eV, the mean ε₂ of the transitions between bands has local peaks of 25 at 2.0 eV and 8.8 at 5.1 eV. It is already over 1 at 0.3 eV, the lowest energy that is looked at, so no onset is given.", "At 633 nm, depending on the polarisation, it reflects 54% across c and 49% along c, a contrast of 5 points.", "Between 0.5 and 5 eV, a small sphere of it in water absorbs with its most prominent peak at 4.64 eV, where its cross-section for each volume is 67 μm² per μm³ and ε is −1.1 + 5.8i for the polarisation that absorbs most. The sphere's plasmon needs ε₁ near −3.5 and a small ε₂.", "From 2.31 eV to 3.19 eV, ε₁ is negative for one polarisation and positive for another, and that is the widest of several such stretches. But to count as hyperbolic it has to be larger in size than ε₂ in both, and no such range is 0.05 eV wide. Within that stretch it comes nearest at 3.11 eV, where ε is −1.3 + 10i across c and 1.1 + 8.7i along c.", "The remaining notes are on the crystal's structure and ground state.", "The ground state's bands, in r²SCAN, touch or overlap only slightly, and that functional can close a real gap."]}, "run_times": {"this_property": ["Our DFT code, r²SCAN single point with independent-particle optics (9 atoms, 360 k-points, 74 empty bands): 32 min on 4 vCPUs (AMD EPYC)."]}}